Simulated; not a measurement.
{"formula": "MoAlB", "space_group": "Cmcm", "property": "Seebeck coefficient against doping and temperature", "of": {"carriers": "holes"}, "method": {"name": "Boltzmann equation at a constant relaxation time, on HSE06's bands with spin–orbit coupling, as our own script fitted them to its levels and r²SCAN's", "program": "The DFT code and BoltzTraP2 26.3.1", "known_error": "In our tests on five undoped semimetals at 300 K, it had the wrong sign in two, and missed the measured coefficients by 8 to 79 μV/K, while it gave another, Fe₂VAl, a false gap of about 1 eV. In later tests with the DFT code on ScAs and WSi₂, whose bands overlap by over 1 eV, it had the right signs, and missed their small coefficients by up to 7 μV/K. Our only test on a doped crystal whose bands overlap by over 0.1 eV in r²SCAN was Cu₃SbSe₄, which is really a semiconductor, and there it missed measured coefficients by up to 370 μV/K."}, "notes": ["Each mass is that of one parabolic band with as many holes and the same conductivity or Seebeck coefficient. Those are of the holes alone, and count the undoped crystal's own among them.", "The values without an axis are for grains of all orientations side by side.", "While one sign of carrier conducts, the coefficient depends on how the relaxation time changes with energy, and not on its length. The second set of values has scattering in proportion to the density of states, which in doped crystals missed measurements by more, nearly always falling short, and sometimes had the wrong sign. Among undoped semimetals it had the measured sign in CoSi, NbP, NbAs, TaAs and ScAs, but on r²SCAN's bands not in Fe₂VAl.", "Doping only moves the Fermi level in the static crystal's bands, which is crude at 10²¹ per cm³. Phonon drag and polarons are left out, and whether the crystal can be so doped or so heated isn't calculated."], "caution": "Some of these results are doubtful; see the notes after them.", "values": {"net_doping_per_cm3": [1e+18, 1e+19, 1e+20, 1e+21], "seebeck_coefficient_microvolt_per_K": {"300 K": [-11, -12, -12, -16], "600 K": [-18, -18, -18, -17], "900 K": [-18, -18, -17, -10]}, "seebeck_coefficient_with_scattering_by_density_of_states_microvolt_per_K": {"300 K": [-10, -10, -10, -3], "600 K": [-14, -14, -14, -6], "900 K": [-16, -16, -15, -7]}, "seebeck_coefficient_by_axis_microvolt_per_K": {"a": {"300 K": [-9, -9, -10, -15], "600 K": [-12, -12, -13, -13], "900 K": [-9, -9, -9, -1]}, "b": {"300 K": [-35, -35, -36, -44], "600 K": [-61, -61, -62, -64], "900 K": [-75, -75, -75, -69]}, "c": {"300 K": [-11, -11, -11, -12], "600 K": [-16, -16, -17, -14], "900 K": [-18, -18, -18, -13]}}, "conductivity_over_relaxation_time_1e18_per_ohm_m_s": {"300 K": [200, 200, 200, 170], "600 K": [200, 200, 200, 180], "900 K": [200, 200, 200, 190]}, "conductivity_over_relaxation_time_by_axis_1e18_per_ohm_m_s": {"a": {"300 K": [360, 360, 360, 320], "600 K": [350, 350, 350, 320], "900 K": [350, 350, 350, 340]}, "b": {"300 K": [48, 48, 47, 33], "600 K": [49, 49, 48, 35], "900 K": [52, 52, 51, 40]}, "c": {"300 K": [190, 190, 190, 170], "600 K": [190, 190, 190, 170], "900 K": [190, 190, 190, 180]}}, "undoped_seebeck_coefficient_microvolt_per_K": {"300 K": -11, "600 K": -18, "900 K": -18}, "undoped_seebeck_coefficient_with_scattering_by_density_of_states_microvolt_per_K": {"300 K": -10, "600 K": -14, "900 K": -16}, "undoped_seebeck_coefficient_by_axis_microvolt_per_K": {"a": {"300 K": -9, "600 K": -12, "900 K": -9}, "b": {"300 K": -35, "600 K": -61, "900 K": -75}, "c": {"300 K": -11, "600 K": -16, "900 K": -18}}, "undoped_conductivity_over_relaxation_time_1e18_per_ohm_m_s": {"300 K": 200, "600 K": 200, "900 K": 200}, "undoped_conductivity_over_relaxation_time_by_axis_1e18_per_ohm_m_s": {"a": {"300 K": 360, "600 K": 350, "900 K": 350}, "b": {"300 K": 48, "600 K": 49, "900 K": 52}, "c": {"300 K": 190, "600 K": 190, "900 K": 190}}, "undoped_carriers_of_each_sign_per_cm3": {"300 K": 1.4e+21, "600 K": 1.4e+21, "900 K": 1.5e+21}, "fermi_level_below_the_valence_band_top_eV": {"300 K": [0.65, 0.65, 0.66, 0.72], "600 K": [0.65, 0.65, 0.66, 0.73], "900 K": [0.65, 0.65, 0.66, 0.73]}, "conductivity_mass_in_electron_masses": {"300 K": [0.44, 0.44, 0.44, 0.45], "600 K": [0.45, 0.45, 0.45, 0.46], "900 K": [0.46, 0.46, 0.46, 0.48]}, "seebeck_mass_in_electron_masses": {"300 K": [0.76, 0.76, 0.76, 0.81], "600 K": [0.83, 0.83, 0.84, 0.96], "900 K": [0.91, 0.91, 0.92, 1.1]}, "overlap_of_these_bands_eV": 0.87}, "structure": {"cell": {"a": 3.203, "b": 13.976, "c": 3.098}, "sites": [["Mo", "4c", 0, 0.0893, 0.25], ["Al", "4c", 0, 0.3014, 0.25], ["B", "4c", 0, 0.4664, 0.25]], "relaxed_in": "r²SCAN", "starting_structure": "a measured one from the Crystallography Open Database"}, "ground_state": {"method": "r²SCAN", "program": "dft", "energy_above_hull_meV_per_atom": 0, "magnetic_order": "none"}, "notes_on_the_results": {"notes": ["The bands are r²SCAN's, corrected by a fit to HSE06's own levels at 115 k-points. Near the edges the fit misses a point that is left out of it by about 20 meV, on average.", "The bands have an overlap of 0.87 eV, against an overlap of 0.77 eV in r²SCAN with spin–orbit coupling. A narrow gap or an overlap can change much with the method, and these results with it.", "Within 0.3 eV of their top, the valence bands have maxima at a point near k = (0.04, 0.01, 0) (2 valleys) and at the zone-boundary point k = (0, 1, 0) (one valley, 0.07 eV lower). Here k is in the reciprocal axes of the conventional cell. Valleys with a barrier of under 15 meV between them count as one.", "BoltzTraP2 interpolated the bands from 615 k-points that symmetry leaves distinct, and misses further points in and around the overlap by about 10 meV.", "If the real crystal has a gap, even HSE06 may leave it too narrow or closed, since the structure was relaxed without one, which can move the bonds that set it.", "The undoped crystal's own electrons and holes change the coefficient by 10 μV/K or more up to 10²¹ per cm³ at 300 K, up to 10²¹ at 600 K and up to 10²¹ at 900 K, and the second set's often at heavier doping and lower temperature too. Those values, of which some even have their sign reversed, hang on the overlap, and on giving electrons and holes the same relaxation time.", "The undoped values hang on the overlap, and the coefficient above all on the assumption that electrons and holes have the same relaxation time.", "No doping that was calculated gives the coefficient the carriers' own sign, so they have no power factor."]}, "run_times": {"this_property": ["r²SCAN+SOC single point with band energies, 7 runs (6 atoms, 720 k-points): from 10 s (bands at 146 k-points) to 14 s (bands at 255 k-points) on 16 vCPUs (AMD EPYC), summing to 82 s.", "Gaussian-process model of a hybrid's correction to the bands, 5 runs: 1 s each on 4 vCPUs, summing to 5 s.", "HSE06+SOC single point with band energies, 4 runs (6 atoms, 100 k-points, light settings): from 3.4 min (bands at 20 k-points) to 4.9 min (bands at 28 k-points) on 16 vCPUs (AMD EPYC), summing to 16 min.", "BoltzTraP2, band interpolation and Boltzmann transport (6 atoms, 6 bands, 615 irreducible k-points): 7 s on 4 vCPUs (AMD EPYC).", "BoltzTraP2, band interpolation and search for valleys (6 atoms, 6 bands, 615 irreducible k-points): 5 s on 4 vCPUs (AMD EPYC).", "Together these used 4.6 vCPU-hours."]}}